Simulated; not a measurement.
{"formula": "V2Ru3Ir3", "space_group": "Pm", "property": "Bader charges", "method": {"name": "r²SCAN, with Bader's analysis of the density", "program": "our DFT code", "known_error": "In our tests on over 100 crystals, our DFT code's and VASP's mean charges of an element differed by 0.01 e in the median, and by about 0.3 e at most, in perchlorates, where our DFT code's match a calculation with all the electrons."}, "notes": ["Sites are numbered by element in the order of the structure's list, and are given only where an element's atoms differ by 0.05 e or more.", "A Bader charge is not an oxidation state: in a salt it's usually smaller, and in an alloy it also counts how the atoms share the space.", "Our own script averages the atoms' charges, and gives any maximum of the density on a bond between two like atoms of a non-metal or metalloid to those atoms.", "Electrons between the atoms, as in an electride, count as an atom's unless the density has a maximum there.", "The values leave out spin–orbit coupling."], "structure": {"cell": {"a": 5.411, "b": 4.281, "c": 5.421, "beta": 119.95}, "sites": [["V", "1a", 0, 0, 0], ["V", "1b", 0.3428, 0.5, 0.6733], ["Ru", "1a", 0.5053, 0, 0.9978], ["Ru", "1a", 0.5075, 0, 0.5124], ["Ru", "1b", 0.8366, 0.5, 0.6754], ["Ir", "1a", 0.0069, 0, 0.5066], ["Ir", "1b", 0.3358, 0.5, 0.1678], ["Ir", "1b", 0.8359, 0.5, 0.1646]], "relaxed_in": "r²SCAN", "starting_structure": "a calculated one from the Open Quantum Materials Database"}, "values": {"mean_charges_e": {"V": 1.28, "Ru": -0.15, "Ir": -0.7}, "charges_of_unlike_sites_e": {"Ru1": -0.12, "Ru2": -0.2, "Ru3": -0.13, "Ir1": -0.73, "Ir2": -0.74, "Ir3": -0.63}, "mean_basin_volumes_Å3": {"V": 8.7, "Ru": 14.1, "Ir": 16.4}}, "ground_state": {"method": "r²SCAN", "program": "our DFT code", "energy_above_hull_meV_per_atom": 3, "magnetic_order": "none"}, "run_times": {"this_property": ["Our DFT code, r²SCAN single point with Bader charges (8 atoms, 900 k-points): 30 s on 16 vCPUs (AMD EPYC)."]}}